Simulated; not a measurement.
{"formula": "Pb2ZrTiO6", "space_group": "Pm", "property": "band gap", "method": {"name": "HSE06, without phonons or spin–orbit coupling, but for the values that name the coupling", "program": "dft", "known_error": "In our tests on 25 oxides of early transition metals to which it gave 2 to 4 eV, HSE06 missed the measured gap, mostly an edge of absorption, by 0.4 eV on average, and was usually too wide."}, "notes": ["The change that spin–orbit coupling makes to the gap is from HSE06 made self-consistent with it.", "HSE06's band edges weren't searched for again with the coupling, so its gap with that may really be narrower."], "caution": "The crystal's structure or ground state is in some doubt; see the notes after the results.", "values": {"band_gap_eV": 3.5, "gap_type": "direct", "valence_top_at": "Γ", "conduction_bottom_at": "Γ", "least_direct_gap_eV": 3.5, "band_gap_with_spin_orbit_eV": 3.23, "least_direct_gap_with_spin_orbit_eV": 3.23}, "structure": {"cell": {"a": 8.503, "b": 7.999, "c": 8.078, "beta": 90.84}, "sites": [["Pb", "2c", 0, 0.2415, 0], ["Pb", "2c", -0.0015, 0.25, 0.4959], ["Pb", "2c", 0.5007, 0.2615, 0.4996], ["Pb", "2c", 0.4985, 0.2661, -0.0042], ["Zr", "1a", 0.2813, 0, 0.2325], ["Zr", "1a", 0.2825, 0, 0.7335], ["Zr", "1a", 0.7782, 0, 0.7344], ["Zr", "1b", 0.7793, 0.5, 0.2343], ["Ti", "1a", 0.7735, 0, 0.2361], ["Ti", "1b", 0.2739, 0.5, 0.2429], ["Ti", "1b", 0.2676, 0.5, 0.74], ["Ti", "1b", 0.7783, 0.5, 0.7367], ["O", "1a", 0.0519, 0, 0.2161], ["O", "1a", 0.0479, 0, 0.7321], ["O", "1a", 0.3282, 0, 0.9813], ["O", "1a", 0.3175, 0, 0.4806], ["O", "1a", 0.5477, 0, 0.7182], ["O", "1a", 0.5648, 0, 0.2332], ["O", "1a", 0.8192, 0, 0.4724], ["O", "1a", 0.8107, 0, 0.9886], ["O", "1b", 0.0629, 0.5, 0.2282], ["O", "1b", 0.0627, 0.5, 0.7277], ["O", "1b", 0.3138, 0.5, 0.9741], ["O", "1b", 0.3119, 0.5, 0.4768], ["O", "1b", 0.549, 0.5, 0.2232], ["O", "1b", 0.5694, 0.5, 0.7229], ["O", "1b", 0.8205, 0.5, 0.4879], ["O", "1b", 0.8152, 0.5, 0.9735], ["O", "2c", 0.3165, 0.2621, 0.7241], ["O", "2c", 0.3152, 0.2611, 0.2226], ["O", "2c", 0.8173, 0.2426, 0.2282], ["O", "2c", 0.817, 0.2589, 0.7246]], "relaxed_in": "r²SCAN", "starting_structure": "a calculated one from the Open Quantum Materials Database"}, "ground_state": {"method": "r²SCAN", "program": "dft", "energy_above_hull_meV_per_atom": 30, "band_gap_eV": 2.76, "band_gap_with_spin_orbit_eV": 2.66, "magnetic_order": "none"}, "notes_on_the_results": {"notes": ["The remaining notes are on the crystal's structure and ground state.", "The crystal's relaxation moved far from the starting structure.", "Another structure of this formula, one from the Materials Project in space group P4mm, lies 8 meV per atom below the crystal.", "The ground state's band edges weren't searched for again with spin–orbit coupling, so its gap with that may be too wide."]}, "run_times": {"this_property": ["HSE06 single point with band energies (40 atoms, 3×3×3 k-mesh, bands at 5 k-points): 55 s on 32 vCPUs (AMD EPYC).", "HSE06 single point (40 atoms, 8 k-points): 33 s on 16 vCPUs (AMD EPYC).", "HSE06+SOC single point (40 atoms, 8 k-points): 2.4 min on 32 vCPUs (AMD EPYC).", "Together these used 1.9 vCPU-hours."]}}